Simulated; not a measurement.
{"formula": "CaScSn", "space_group": "P4/nmm", "property": "orbital make-up of the electronic states", "method": {"name": "r²SCAN, with Löwdin's projections of the states", "program": "our DFT code", "known_error": "In our tests on 61 crystals, our DFT code and VASP agreed within 0.05 eV on a centre and 1 point on a share nine times in ten, but another choice of orbitals often changes a share by 10 to 60% of itself, and typically moves a centre by 0.1 eV, or by 0.3 for an early metal's d and 0.7 for a metal's p."}, "notes": ["Our DFT code projects the states on free atoms' orbitals, made orthogonal by Löwdin's method, and our own script averages over energy, so counts and shares are approximate.", "A shell's centre is the mean energy of the middle 80% of its filled states, over all its element's atoms, and its marks are the means around their 10% and 90% points. Its count includes its share of the bonds, so a formally empty shell has one too.", "Energies are from the Fermi level, and states are counted down to −17 eV. A shell may have gaps between its marks, so its centre is a mean and needn't be a level. Weight in a distant band can pull a mark far out, and the centre too.", "Densities of states are of both spins, and are converged to about 5%, except beside narrow peaks and in dips. Those at the Fermi level are averaged over about 0.1 eV, so beside a steep edge they take in its tail.", "The rest of the states lies in shells that aren't named, such as most elements' outer s, or in no orbital, as between the atoms. Most metals' empty p shells aren't projected on, so their neighbours' counts and shares take in part of that weight.", "The empty d shell of Ca is projected on for the shares, and not for the counts.", "The d shells of Ca and Sc are wide enough to take in part of the neighbours' states, so their weight in the filled states and at the Fermi level can be too high.", "These states are calculated without spin–orbit coupling, which would split Sn 5p.", "The remaining notes are on the crystal's structure and ground state.", "r²SCAN can give a metal moments that are too large, or that the real one lacks, and can choose the wrong order."], "structure": {"origin_choice": 2, "cell": {"a": 4.634, "c": 8.002}, "sites": [["Ca", "2c", 0.25, 0.25, 0.3487], ["Sc", "2a", 0.75, 0.25, 0], ["Sn", "2c", 0.25, 0.25, 0.7594]], "relaxed_in": "r²SCAN", "starting_structure": "a calculated one from the Alexandria database"}, "values": {"filled_shells": {"Sc 3d": {"electrons_per_atom": 1.8, "centre_eV": -1.33, "lower_mark_eV": -4.1, "upper_mark_eV": -0.3}, "Sn 5s": {"electrons_per_atom": 1.6, "centre_eV": -7.32, "lower_mark_eV": -7.8, "upper_mark_eV": -5.6}, "Sn 5p": {"electrons_per_atom": 4.0, "centre_eV": -1.84, "lower_mark_eV": -3.2, "upper_mark_eV": -0.9}}, "states_at_the_fermi_level_per_eV_per_atom": 0.16, "mean_states_per_eV_per_atom_in_ranges_from_the_fermi_level": {"−1.5 to 0 eV": 0.7, "−0.3 to 0 eV": 0.32, "0 to 0.3 eV": 0.32, "0 to 1.5 eV": 0.82}, "shares_at_the_fermi_level_percent": {"Sc 3d": 65, "Ca 3d": 18, "Sn 5p": 9, "the rest": 8}, "states_at_the_fermi_level_per_eV_per_atom_of_its_element": {"Ca 3d": 0.086, "Sc 3d": 0.31, "Sn 5s": 0.0, "Sn 5p": 0.044}}, "ground_state": {"method": "r²SCAN", "program": "our DFT code", "energy_above_hull_meV_per_atom": 12, "magnetic_order": "ferromagnetic"}, "notes_on_the_results": {"notes": ["Within 1.5 eV of the Fermi level the density of states, per eV and atom and averaged over about 0.1 eV, is highest (1.40) at −1.45 eV. It stays above half of that from −1.93 to −0.98 eV, which reaches beyond those 1.5 eV. Within 1.5 eV of the Fermi level it is lowest (0.15) at +0.05 eV."]}, "run_times": {"this_property": ["Our DFT code, r²SCAN single point with density of states, 2 runs (6 atoms, 320 k-points, 1,568-point k-mesh for the density of states, spin-polarised): 24 to 27 s each on 16 vCPUs.", "Of these, the runs added for the analysis of the shells (methods run: r²SCAN) used 6.4 vCPU-minutes.", "Of these, the runs added for the analysis of the Fermi level (methods run: r²SCAN) used 7.2 vCPU-minutes.", "A calculation may also rest on runs that weren't added for it."]}}